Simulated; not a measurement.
{"formula": "Na3Co2MnO6", "space_group": "C2/m", "property": "refractive index and optical absorption", "method": {"name": "r²SCAN+U by independent particles, moved to HSE06's gap, without excitons, local fields, phonons or spin–orbit coupling", "program": "dft", "known_error": "In our test on pyrite, in which so large a shift was set by d levels, this method put the edge of absorption over 1 eV too high."}, "notes": ["The onsets share the error of HSE06's gap. In our tests on 44 magnetic insulators of 3d metals, HSE06 missed the measured gap, mostly an edge of absorption, by 0.7 eV on average, and was usually too wide.", "The remaining notes are on the crystal's structure and ground state.", "In our tests on oxides, the gap in r²SCAN with a U missed measured ones by 0.5 eV on average, and was about as often too wide as too narrow.", "r²SCAN+U can choose the wrong magnetic order, or give one to a crystal that really has none."], "caution": "Some of these results are doubtful; see the notes after them.", "values": {"refractive_index_at_long_wavelengths": 2.08, "electronic_permittivity": 4.31, "refractive_index_at_589_nm": 2.15, "refractive_index_at_589_nm_by_polarisation": {"at 8° from c": 1.97, "at 13° from a": 2.22, "at 7° from b": 2.26}, "birefringence_at_long_wavelengths": 0.255, "birefringence_at_589_nm": 0.293, "abbe_number": 17, "onset_of_direct_absorption_at_1_per_μm_eV": 2.91, "onset_above_band_gap_eV": 0.11, "onset_of_direct_absorption_at_10_per_μm_eV": 4.36, "direct_absorption_at_589_nm_per_μm": 0, "efficiency_of_an_ideal_solar_cell_0.5_μm_thick_by_direct_absorption_percent": 4.3}, "structure": {"cell": {"a": 5.166, "b": 8.661, "c": 5.554, "beta": 109.23}, "sites": [["Na", "2a", 0, 0, 0], ["Na", "4g", 0, 0.3328, 0], ["Co", "4h", 0, 0.165, 0.5], ["Mn", "2d", 0, 0.5, 0.5], ["O", "4i", 0.211, 0, 0.7047], ["O", "8j", 0.2344, 0.3322, 0.6905]], "relaxed_in": "r²SCAN+U (U = 2.3 eV on Co and 1.7 eV on Mn)", "starting_structure": "a calculated one from the Open Quantum Materials Database"}, "ground_state": {"method": "r²SCAN+U", "program": "dft", "energy_above_hull_meV_per_atom": 39, "magnetic_order": "antiferromagnetic", "kind_of_order_is_decided_in_this_method": false}, "notes_on_the_results": {"notes": ["The shift to HSE06's gap, of 1.56 eV, is probably set by d or f levels. It would then be false for the other transitions, and this spectrum far from the real one.", "Every transition is moved up by 1.56 eV, which makes the least direct gap 2.82 eV, as in HSE06. That is also its band gap, to within 0.02 eV.", "The transition across r²SCAN+U's least direct gap is forbidden or nearly so: its Kane energy 2|p|²/m is under 0.01 eV. No transition at that point up to 3.0 eV higher has a mean Kane energy of 1 eV.", "Some polarisation reaches 1 per μm at 2.84 eV, and at 3.26 eV all of them do, a spread of 0.42 eV. The first polarisation lies at 27° from b and the last at 13° from c, 89° apart. In between, the strongest absorption falls back to 0.03 per μm, at 3.14 eV.", "Up to 10 eV, the mean ε₂, smoothed by 0.1 eV, has peaks of 0.68 at 3.6 eV, 6.7 at 5.8 eV and 3.6 at 8.9 eV.", "Sunlight (AM1.5G) offers 3.1 mA/cm² above the band gap of 2.80 eV, of which a film 500 nm thick on a mirror, with no reflection at its front, absorbs 1.9. With only the radiative loss of a perfect absorber with that gap, a film's efficiency would be 4.3%. That is as uncertain as the absorption near the edge.", "The shift exceeds the gap that it corrects, so the strength of the absorption near the edge is uncertain. Where that absorption is strong, the index is uncertain too, even at long wavelengths. In a magnet one shift for all transitions is crude, and those within an ion's own shell, which colour many such crystals, are missing. Its magnetic order, with its orbitals, has less symmetry than the given structure, and so adds to any difference between polarisations. Domains, or warmth, would average that part out.", "If this gap lies between the filled and the empty d levels of Co, HSE06 may overstate it, since in pyrite it sets such levels over 1 eV farther apart than GW does (Zhang and Jiang, 2021, Front. Chem. 9, 747972). The onsets would then be too high, and the index too low."]}, "run_times": {"this_property": ["HSE06 single point with band energies (24 atoms, 32 k-points, bands at 7 k-points, spin-polarised): 2.2 min on 16 vCPUs (Intel Xeon).", "r²SCAN+U single point with independent-particle optics (24 atoms, 224 k-points, 200 bands, k·p interpolation between the k-points, spin-polarised): 5.4 min on 16 vCPUs (Intel Xeon).", "r²SCAN+U single point with independent-particle optics (24 atoms, 224 k-points, 1 k-point for the optics, 60 empty bands, spin-polarised): 3.1 min on 16 vCPUs (Intel Xeon).", "Together these used 2.9 vCPU-hours."]}}